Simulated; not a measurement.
{"formula": "YAsO4", "space_group": "I4_1/amd", "property": "point defect", "of": {"defect": "Y on As's site"}, "method": {"name": "DD-RSH-CAM supercell at one k-point, with the atoms held where r²SCAN left them after a search in PBEsol, and corrected for its size", "program": "VASP 6.6.1, with our DFT code for the band gap and the permittivities, and pydefect 0.10.1 for the correction"}, "notes": ["Charges from +4 to −2 were calculated, in a supercell of 48 atoms whose images lie 9.5 Å apart. There, at one mean-value k-point, away from Γ, VASP relaxed 31 defect structures with PBEsol, and then, with r²SCAN, the best at each charge that the defect held. A relaxation stops, often at its first step in the second functional, once it is predicted to gain under 4 meV more in the first or 8 meV in the second, and that gain is counted. One that runs out of steps may have up to 50 meV left. The size correction (after Kumagai and Oba) uses a static permittivity of 8.9 to 10.2 by axis.", "The remaining notes are on the crystal's structure and ground state.", "The gap in r²SCAN is typically 20 to 30% too narrow, by our tests."], "caution": "Some of these results are doubtful; see the notes after them.", "structure": {"origin_choice": 2, "cell": {"a": 7.067, "c": 6.297}, "sites": [["Y", "4a", 0, 0.75, 0.125], ["As", "4b", 0, 0.25, 0.375], ["O", "16h", 0, 0.0686, 0.2008]], "relaxed_in": "r²SCAN", "starting_structure": "a calculated one from the Materials Project"}, "values": {"host_band_gap_eV": 8.15, "stable_charges": null, "transition_levels": [{"charges": "+4/+3", "above_valence_band_eV": 1.52, "below_conduction_band_eV": 6.63}, {"charges": "+3/+1", "above_valence_band_eV": null, "below_conduction_band_eV": null}, {"charges": "+1/-1", "above_valence_band_eV": null, "below_conduction_band_eV": null}, {"charges": "-1/-2", "above_valence_band_eV": 4.03, "below_conduction_band_eV": 4.12}]}, "ground_state": {"method": "r²SCAN", "program": "our DFT code", "energy_above_hull_meV_per_atom": 0, "magnetic_order": "none"}, "notes_on_the_results": {"notes": ["VASP then ran DD-RSH-CAM on eight of the defect's structures and on the perfect cell, with the atoms held. Those are the states that were stable in r²SCAN or might become so, and the hybrid hasn't tested any other charge. The valence-band top is the perfect cell's highest level, moved by r²SCAN's step from its k-point to the true top, and the gap of 8.2 eV is DD-RSH-CAM's by our DFT code. DD-RSH-CAM's share of exact exchange falls from 100% at short range to 30% at long range, which is the inverse of the crystal's electronic permittivity, and is half way between at 0.3 Å.", "The study in r²SCAN has these doubts. The closed shell at a charge of 0 came out unstable beside a stable open one, from whose structure it wasn't started. So a lower form or spin of it may have been missed, and its energy and levels aren't settled. By this method a hole also traps itself in the perfect crystal, by 0.55 eV, so no more than the rest of its depth binds it to the defect. The hybrid ran only on its structures, so a level beside a charge of 0 isn't settled here either.", "At a charge of +2 it was run only without spin, between two states that have spin. So a lower state there may have been missed, and the level that skips it isn't settled.", "As the Fermi level rises through the gap, the defect's charge seems to go from +4 to +3, then +1, then −1, then −2. (+4/+3) lies 1.52 eV above the valence-band top and 6.63 eV below the conduction-band bottom. (+3/+1) isn't settled, and came out 2.21 eV above the valence-band top and 5.94 eV below the conduction-band bottom. It takes more than one electron at once (negative U), and there the charge +2 lies 0.37 eV higher. (+1/−1) isn't settled, and came out 3.68 eV above the valence-band top and 4.47 eV below the conduction-band bottom. It takes more than one electron at once (negative U), and there the charge 0 lies 0.68 eV higher. (−1/−2) lies 4.03 eV above the valence-band top and 4.12 eV below the conduction-band bottom.", "Counting from the valence-band top, the study from r²SCAN's energies, in HSE06's gap of 6.1 eV, has (+4/+3) at 0.12 eV; (+3/+2) at 0.98 eV; (+2/+1) at 1.04 eV; (+1/−1) unsettled at 2.27 eV; (−1/−2) at 2.78 eV. That puts (+4/+3) 5.99 eV, (+3/+2) 5.13 eV, (+2/+1) 5.08 eV and (−1/−2) 3.33 eV below HSE06's conduction-band bottom. That study's energy at a charge of −1 isn't plain r²SCAN's, whose self-interaction tends to spread a carrier. The trapped hole's energy is taken from its orbital, as calculated in the same structure without that carrier. Not all of that study's levels are settled.", "At a charge of −2, it has 4 O at 2.06 Å, where As had 4 O at 1.69 Å. At a charge of −1, with one unpaired electron and 87% of the atoms' spin on one O, it has 4 O at 2.03 to 2.16 Å, where As had 4 O at 1.69 Å. At a charge of +1, with one unpaired electron and 94% of the atoms' spin on two O, it has 5 O at 2.05 to 2.41 Å, where As had 4 O at 1.69 Å (of which 1 O is now 2.51 Å away), and lies 1.5 Å off the site, and one O atom has moved 1.7 Å off its site, and two O have formed a bond of 1.35 Å. At a charge of +3, with one unpaired electron and 94% of the atoms' spin on two O, it has 4 O at 2.00 to 2.30 Å, where As had 4 O at 1.69 Å (of which 2 O are now 2.60 to 2.82 Å away), and lies 2.1 Å off the site, and one O atom has moved 1.9 Å off its site, and two O have formed a bond of 1.31 Å. At a charge of +4, it has 8 O at 2.26 to 2.47 Å, where As had 4 O at 1.69 Å, and lies 2.0 Å off the site, and 2 O atoms have moved 1.5 Å off their sites, and two O have formed a bond of 1.41 Å.", "At a charge of +4, DD-RSH-CAM leaves a force of 3.0 eV/Å, net of any in the perfect cell, on an atom, so that state might gain up to some tenths of an eV by relaxing. With self-interaction taken out, the study in r²SCAN traps a hole 2.78 eV from the valence-band top, at a charge of −1. Methods can differ by half an eV or more on such a carrier, even on one structure.", "At a charge of +3 and +4 it has moved so far that it is really an interstitial beside a vacancy. This Y has no valence electron left to give once the defect's charge is −2, so at +4 the further holes are on the host's atoms. Only the nearest neighbours are listed, so longer bonds may be left out.", "In the study in r²SCAN, the last hole at a charge of +4 is bound hardly more deeply, if at all, than one that traps itself in the perfect crystal, which gains 0.55 eV with its self-interaction avoided. So it may belong or pass to the host, and that charge may not be stable. In our tests on nine oxides of Zn, Cd or main-group metals, DD-RSH-CAM's gap was always wider than the measured one, by 0.7 eV on average. So this gap may be too wide, and levels may lie nearer one edge or both than is given."], "on_the_method": {"known_error": "This sort of defect wasn't checked systematically, but donors' levels deeper than 0.1 eV were 0.4 eV from measured ones on average, and anion vacancies' 0.2 eV."}}, "run_times": {"this_property": ["Our DFT code, r²SCAN DFPT permittivity and Born charges with their ground state (12 atoms, 4×4×4 k-mesh, further k-points of its own for the field's response): 17 s on 4 vCPUs (AMD EPYC).", "Our DFT code, RPA@r²SCAN dielectric matrix at one q-point with its ground state (12 atoms, 4 k-points, 656 empty bands, 150 eV screening cutoff): 18 s on 16 vCPUs (Intel Xeon).", "Our DFT code, DD-RSH-CAM single point (12 atoms, 32 k-points): 10 s on 16 vCPUs (AMD EPYC).", "Our DFT code, DD-RSH-CAM's screened stand-in single point with band energies (12 atoms, 32 k-points, bands at 2 k-points): 24 s on 16 vCPUs (Intel Xeon).", "Our DFT code, r²SCAN single point (12 atoms, 4×4×4 k-mesh): 3 s on 4 vCPUs (Intel Xeon 6975P-C).", "Our DFT code, HSE06 single point with band energies (12 atoms, 32 k-points, bands at 2 k-points): 23 s on 16 vCPUs (AMD EPYC).", "Our DFT code, r²SCAN single point with band energies (12 atoms, 5×5×5 k-mesh, bands at 4 k-points): 7 s on 4 vCPUs (AMD EPYC).", "Our DFT code, r²SCAN DFPT Γ-point phonons, permittivity and Born charges with their ground state (12 atoms, 4×4×4 k-mesh, further k-points of its own for the field's response): 17 s on 16 vCPUs (AMD EPYC).", "pydefect, finite-size charge corrections, 45 runs: 1 to 3 s each on 4 vCPUs, summing to 96 s.", "Its runs, timed or not, include those on the perfect crystal, and the semilocal search for the defect's structures."]}}